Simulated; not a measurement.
{"formula": "La3Mg7Pd4", "space_group": "C2/m", "property": "orbital make-up of the electronic states", "method": {"name": "r²SCAN, with Löwdin's projections of the states", "program": "our DFT code", "known_error": "In our tests on 61 crystals, our DFT code and VASP agreed within 0.05 eV on a centre and 1 point on a share nine times in ten, but another choice of orbitals often changes a share by 10 to 60% of itself, and typically moves a centre by 0.1 eV, or by 0.3 for an early metal's d and 0.7 for a metal's p."}, "notes": ["Our DFT code projects the states on free atoms' orbitals, made orthogonal by Löwdin's method, and our own script averages over energy, so counts and shares are approximate.", "A shell's centre is the mean energy of the middle 80% of its filled states, over all its element's atoms, and its marks are the means around their 10% and 90% points. Its count includes its share of the bonds, so a formally empty shell has one too.", "Energies are from the Fermi level, and states are counted down to −12 eV, or −17 for La 5d. A shell may have gaps between its marks, so its centre is a mean and needn't be a level. Weight in a distant band can pull a mark far out, and the centre too.", "Densities of states are of both spins, and are converged to about 5%, except beside narrow peaks and in dips. Those at the Fermi level are averaged over about 0.1 eV, so beside a steep edge they take in its tail.", "The d shell of La is wide enough to take in part of the neighbours' states, so its weight in the filled states and at the Fermi level can be too high.", "The f shell of La is empty in the free atom, so its count is mixed in from other states, and its weight in the filled states and at the Fermi level depends much on the projection."], "caution": "Some of these results are doubtful; see the notes after them.", "structure": {"cell": {"a": 16.479, "b": 4.353, "c": 10.591, "beta": 123.11}, "sites": [["La", "2a", 0, 0, 0], ["La", "4i", 0.3027, 0, 0.287], ["Mg", "2c", 0, 0, 0.5], ["Mg", "4i", 0.1672, 0, 0.4317], ["Mg", "4i", 0.3214, 0, 0.9893], ["Mg", "4i", 0.4866, 0, 0.7023], ["Pd", "4i", 0.11, 0, 0.8227], ["Pd", "4i", 0.3369, 0, 0.737]], "relaxed_in": "r²SCAN", "starting_structure": "a calculated one from the Alexandria database"}, "values": {"filled_shells": {"La 5d": {"electrons_per_atom": 2.5, "centre_eV": -1.99, "lower_mark_eV": -4.2, "upper_mark_eV": -0.2}, "La 4f": {"electrons_per_atom": 0.2, "centre_eV": -1.69, "lower_mark_eV": -3.5, "upper_mark_eV": -0.2}, "Pd 4d": {"electrons_per_atom": 9.5, "centre_eV": -3.31, "lower_mark_eV": -3.9, "upper_mark_eV": -2.7}}, "states_at_the_fermi_level_per_eV_per_atom": 0.6, "mean_states_per_eV_per_atom_in_ranges_from_the_fermi_level": {"−1.5 to 0 eV": 0.45, "−0.3 to 0 eV": 0.53, "0 to 0.3 eV": 0.65, "0 to 1.5 eV": 0.74}, "shares_at_the_fermi_level_percent": {"La 5d": 43, "Pd 4d": 6, "La 4f": 4, "the rest": 47}, "states_at_the_fermi_level_per_eV_per_atom_of_its_element": {"La 5d": 1.2, "La 4f": 0.12, "Pd 4d": 0.13}}, "ground_state": {"method": "r²SCAN", "program": "our DFT code", "energy_above_hull_meV_per_atom": 39, "magnetic_order": "none"}, "notes_on_the_results": {"notes": ["Within 1.5 eV of the Fermi level the density of states, per eV and atom and averaged over about 0.1 eV, is highest (0.90) at +1.15 eV. Within 1.5 eV of the Fermi level it is lowest (0.36) at −1.00 eV.", "The rest of the states lies in shells that aren't named, such as most elements' outer s, or in no orbital, as between the atoms. At the Fermi level it is so large that the named shells are a poor description. Most metals' empty p shells aren't projected on, so their neighbours' counts and shares take in part of that weight."]}, "run_times": {"this_property": ["Our DFT code, r²SCAN single point with density of states (14 atoms, 9×9×9 k-mesh, 16×16×16 k-mesh for the density of states): 4.2 min on 16 vCPUs (AMD EPYC)."]}}